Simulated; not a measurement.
{"series": "Zr adatoms on faces of Al", "what_changes": "the face", "about": "These values are gathered from the members' own records, and the series may have further members that aren't given here. A pair of members is compared in the methods that have both. The methods disagree on it if two put it in opposite orders, each by more than any stated margin, and it's otherwise too close to tell if one is within that margin. Signs are counted likewise. A percentage is null where the mean size is within the margin. Agreement between methods doesn't show that they're right.", "quantities": [{"quantity": "barrier for hopping, in the easiest direction, in eV", "methods_and_checks": ["Plane-wave PAW in the DFT code. Sites and paths were searched on a learned potential that was corrected to each member's first method, and were converged in every semilocal one, while any hybrid's values are single points. A barrier for hopping is the highest saddle on the lowest route that was found from the adatom's lowest site to a copy of it, less that site's energy. On flat faces, mostly of metals, r²SCAN+rVV10's barriers have a median error of 26% against 87 measurements, which misses our mark of 20%."], "members": [{"member": "Al(100)", "r²SCAN+rVV10": 0.745, "PBEsol": 0.641, "RPBE": 0.642}, {"member": "Al(111)", "r²SCAN+rVV10": 0.112, "PBEsol": 0.14, "RPBE": 0.089}], "agreement": {"margin": 0.02, "all methods": {"on_each_member's_sign": {"agree": 2, "disagree": 0}, "on_each_pair's_order": {"agree": 1, "disagree": 0}}, "PBEsol against r²SCAN+rVV10": {"on_each_member's_sign": {"agree": 2, "disagree": 0}, "on_each_pair's_order": {"agree": 1, "disagree": 0}, "mean_difference": -0.038, "mean_absolute_difference_as_percent_of_the_mean_size": 15.4, "mean_absolute_difference_in_changes_between_members_as_percent_of_their_mean_size": 20.9}, "RPBE against r²SCAN+rVV10": {"on_each_member's_sign": {"agree": 2, "disagree": 0}, "on_each_pair's_order": {"agree": 1, "disagree": 0}, "mean_difference": -0.063, "mean_absolute_difference_as_percent_of_the_mean_size": 14.7, "mean_absolute_difference_in_changes_between_members_as_percent_of_their_mean_size": 12.6}}}, {"quantity": "barrier for exchange with a surface atom, in eV", "methods_and_checks": ["Plane-wave PAW in the DFT code. Sites and paths were searched on a learned potential that was corrected to each member's first method, and were converged in every semilocal one, while any hybrid's values are single points. In an exchange the adatom takes a surface atom's place, and that atom becomes the adatom. On flat faces, mostly of metals, r²SCAN+rVV10's barriers have a median error of 26% against 87 measurements, which misses our mark of 20%."], "members": [{"member": "Al(100)", "r²SCAN+rVV10": 0.315, "PBEsol": 0.194, "RPBE": 0.18}, {"member": "Al(110)", "note": "Its own record lists a doubt, and the adatom is only metastable on the surface. A rearranged structure has an adsorption energy of -6.70 eV in r²SCAN+rVV10.", "r²SCAN+rVV10": 0.2, "PBEsol": 0.07, "RPBE": 0.089}], "agreement": {"margin": 0.02, "all methods": {"on_each_member's_sign": {"agree": 2, "disagree": 0}, "on_each_pair's_order": {"agree": 1, "disagree": 0}}, "PBEsol against r²SCAN+rVV10": {"on_each_member's_sign": {"agree": 2, "disagree": 0}, "on_each_pair's_order": {"agree": 1, "disagree": 0}, "mean_difference": -0.126, "mean_absolute_difference_as_percent_of_the_mean_size": 48.7, "mean_absolute_difference_in_changes_between_members_as_percent_of_their_mean_size": 7.8}, "RPBE against r²SCAN+rVV10": {"on_each_member's_sign": {"agree": 2, "disagree": 0}, "on_each_pair's_order": {"agree": 1, "disagree": 0}, "mean_difference": -0.123, "mean_absolute_difference_as_percent_of_the_mean_size": 47.8, "mean_absolute_difference_in_changes_between_members_as_percent_of_their_mean_size": 20.9}}}, {"quantity": "adsorption energy, in eV", "methods_and_checks": ["Plane-wave PAW in the DFT code. Sites and paths were searched on a learned potential that was corrected to each member's first method, and were converged in every semilocal one, while any hybrid's values are single points. An adsorption energy is from the clean slab and the free atom, and is negative where the atom binds. Against 26 measured adsorption energies of metal atoms, nearly all on metals, r²SCAN+rVV10's median error is 26% (0.53 eV; always guessing the measured median gives 15%), and it binds too strongly in 21. That misses our mark of 10%."], "members": [{"member": "Al(100)", "r²SCAN+rVV10": -4.475, "PBEsol": -5.384, "RPBE": -4.53}, {"member": "Al(110)", "note": "Its own record lists a doubt, and the adatom is only metastable on the surface. A rearranged structure has an adsorption energy of -6.70 eV in r²SCAN+rVV10.", "r²SCAN+rVV10": -5.333, "PBEsol": -6.09, "RPBE": -5.129}, {"member": "Al(111)", "r²SCAN+rVV10": -3.976, "PBEsol": -4.856, "RPBE": -3.895}], "agreement": {"margin": 0.02, "all methods": {"on_each_member's_sign": {"agree": 3, "disagree": 0}, "on_each_pair's_order": {"agree": 3, "disagree": 0}}, "PBEsol against r²SCAN+rVV10": {"on_each_member's_sign": {"agree": 3, "disagree": 0}, "on_each_pair's_order": {"agree": 3, "disagree": 0}, "mean_difference": -0.849, "mean_absolute_difference_as_percent_of_the_mean_size": 18.5, "mean_absolute_difference_in_changes_between_members_as_percent_of_their_mean_size": 11.2}, "RPBE against r²SCAN+rVV10": {"on_each_member's_sign": {"agree": 3, "disagree": 0}, "on_each_pair's_order": {"agree": 3, "disagree": 0}, "mean_difference": 0.0767, "mean_absolute_difference_as_percent_of_the_mean_size": 2.5, "mean_absolute_difference_in_changes_between_members_as_percent_of_their_mean_size": 19.1}}}]}